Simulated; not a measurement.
{"formula": "SrFeRuAs2", "space_group": "I-4m2", "property": "band gap", "method": {"name": "HSE06, without phonons or spin–orbit coupling", "program": "dft", "known_error": "In our tests HSE06 closed several narrow gaps, of up to 0.3 eV, and an optical one of 0.75 eV. A zero can also be false where the real crystal has a lower symmetry."}, "notes": ["The run keeps the crystal's symmetry, so it could miss a gap that needs orbitals or charges to order.", "The remaining notes are on the crystal's structure and ground state.", "r²SCAN puts the magnetic metals Cr, Fe and Co too low in energy beside many of their compounds, so one that has been made can seem unstable, most of all where that element is among its competing phases.", "r²SCAN can give a metal moments that are too large, or that the real one lacks, and can choose the wrong order."], "structure": {"cell": {"a": 3.999, "c": 12.346}, "sites": [["Sr", "2a", 0, 0, 0], ["Fe", "2c", 0, 0.5, 0.25], ["Ru", "2d", 0, 0.5, 0.75], ["As", "4e", 0, 0, 0.3612]], "relaxed_in": "r²SCAN", "starting_structure": "a calculated one from the Open Quantum Materials Database"}, "values": {"band_gap_eV": 0.0}, "ground_state": {"method": "r²SCAN", "program": "dft", "energy_above_hull_meV_per_atom": 59, "band_gap_eV": 0.0, "magnetic_order": "antiferromagnetic"}, "notes_on_the_results": {"notes": ["The valence and conduction bands overlap, by at least 0.55 eV."]}, "run_times": {"this_property": ["HSE06 single point with band energies (10 atoms, 90 k-points, bands at 14 k-points, spin-polarised): 77 s on 16 vCPUs (AMD EPYC).", "HSE06 single point (10 atoms, 90 k-points, spin-polarised): 40 s on 16 vCPUs (AMD EPYC).", "Together these used 31 vCPU-minutes."]}}